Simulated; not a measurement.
{"material": "P4/nmm PaAs₂(001) on I4/mcm Fe₂B(101)", "family": "joints between two conductors", "design": {"substrate": "Fe2B", "film": "PaAs2", "fit": 1}, "method": "One abrupt interface between two stoichiometric slabs in vacuum, at 0 K, with the film strained to the substrate. Indices are on the axes of each space group's standard setting. Each crystal was relaxed beforehand in r²SCAN+rVV10 in VASP. The learned potential PET-MAD ranked its faces and endings, and with D3 chose the arrangement, and but for magnetic metals and some other magnets set the film's thinning and inner displacements and each slab's far face, which DFT holds as they are. r²SCAN+rVV10 in our DFT code (PAW, 480 eV, dipole correction) relaxed up to 6 Å on each side of the interface, and the same atoms of each slab alone, for up to three pairs of endings. The values are those of the pair with the highest work of separation less the cost of its two cuts, which is the potential's less what the bare slabs gain in DFT.", "check_against_measurements": {"summary": "The works were compared with published values for 30 pairs. The 6 pairs of solid elements, whose values rest on estimated surface energies, were 0.27 J/m² off (root mean square), but the 24 of a metal on a carbide, nitride or boride, mostly measured as liquid drops and then raised by 28% (the median by which the solid metals' calculated surface energies exceed their liquids' measured surface tensions), were 1.3 J/m² too high on average, and their differences hardly beat predicting none (1.15 against 1.26 J/m²). The work functions of 41 faces, nearly all of elements, were 0.31 eV off, and 0.11 eV too low on average. Works between other compounds, and the distance, are unchecked. About a fifth of the library was added after this comparison: most of its magnets, ordered alloys and semimetals, every crystal of over 24 atoms, and those with Pr, Nd or a noble gas.", "properties": {"work of separation": {"bar": "missed, with an error in a change of 1.18 J/m², against a bar of 0.45 and 1.44 for predicting no change", "least_change_taken_as_resolved": "1.45 J/m²"}, "contact potential": {"bar": "missed, with an error in a change of 0.41 eV, against a bar of 0.30 and 0.82 for predicting no change", "least_change_taken_as_resolved": "0.45 eV"}}}, "warnings": ["Nothing tests how far the two crystals would react in time, or whether this interface could be grown. Other faces, endings or oxygen contents can give very different values."], "substrate": {"formula": "Fe2B", "space_group": "I4/mcm", "lattice_lengths_A": [5.081, 5.081, 4.226], "face": "(101)", "cells_in_the_ending": 1, "outer_planes_before_relaxing": "FeB, Fe at 0.5 Å, FeB at 1.8 Å, Fe at 2.2 Å", "on_the_relaxed_bare_face": "each element's outermost atom lies at a depth of 0.0 Å for Fe and 0.4 Å for B", "bare_work_function_eV": 4.22}, "film": {"formula": "PaAs2", "space_group": "P4/nmm", "lattice_lengths_A": [3.998, 3.998, 8.139], "face": "(001)", "cells_in_the_ending": 1, "outer_planes_before_relaxing": "As, Pa at 0.7 Å, As₂ at 2.9 Å", "on_the_relaxed_bare_face": "each element's outermost atom lies at a depth of 0.0 Å for As and 0.8 Å for Pa", "note": "The lattice lengths are the unstrained crystal's, and the bare levels the strained film's.", "bare_work_function_eV": 4.7}, "fit": "4 cells of PaAs₂(001) on 4 of Fe₂B(101), with [100] along [1-1-1], in 67.2 Å² and 132 atoms; the film is strained by +4.3% and +0.7% in the plane and −1.7% along its normal", "values": {"work_of_separation_J_per_m2": 2.58, "shortest_distance_across_A": 2.12, "contact_potential_eV": 0.48}, "standard_errors": {}, "definitions": {"work_of_separation_J_per_m2": "The energy to part the interface into two relaxed slabs, with the film still strained.", "shortest_distance_across_A": "The shortest distance between an atom of the substrate and one of the film.", "contact_potential_eV": "The film's work function less the substrate's, on the bare faces that join."}, "search": ["the learned potential PET-MAD, with D3's dispersion, relaxed 32 placings, and has a work of separation of 3.79 J/m² for this one", "Fe₂B ends, before relaxing and in one cell of its face, in FeB, Fe at 0.5 Å, FeB at 1.8 Å, Fe at 2.2 Å", "PaAs₂ ends, before relaxing and in one cell of its face, in As, Pa at 0.7 Å, As₂ at 2.9 Å", "the potential has no spin, and was given Cr in place of Fe", "in the search, ferromagnetic Fe₂B kept its bulk's structure throughout"], "other_endings": [], "bonding": "shortest distance across 2.12 Å (Pa–Fe, the film's atom first); contacts within 1.17 times their covalent radii and 0.7 Å of both atoms' shortest: Pa–Fe 8.9 per nm² at 2.12–3.09 Å, As–B 1.5 per nm² at 2.29 Å, As–Fe 22.3 per nm² at 2.38–2.93 Å, Pa–B 4.5 per nm² at 2.72–3.07 Å", "structure": {"cell_A": [[4.168, 0.0, 0.0], [0.116, 16.112, 0.0], [0.0, 0.0, 40.32]], "symbols": "Fe B Fe Fe B Fe Fe B Fe Fe B Fe Fe B Fe Fe B Fe Fe B Fe Fe B Fe Fe B Fe Fe B Fe Fe B Fe Fe B Fe Fe B Fe Fe B Fe Fe B Fe Fe B Fe Fe B Fe Fe B Fe Fe B Fe Fe B Fe Fe B Fe Fe B Fe Fe B Fe Fe B Fe Fe B Fe Fe B Fe Fe B Fe Fe B Fe As Pa As As Pa As As Pa As As Pa As As Pa As As Pa As As Pa As As Pa As As Pa As As Pa As As Pa As As Pa As As Pa As As Pa As As Pa As As Pa As", "substrate_atoms": 84, "positions_from_the_learned_potential_A": [[1.74, 3.48, 7.34], [1.72, 1.32, 7.61], [3.81, 1.86, 7.88], [3.81, 4.0, 8.96], [0.65, 0.5, 9.23], [1.7, 2.38, 9.5], [3.77, 1.83, 10.59], [0.65, 3.71, 10.86], [1.66, 0.21, 11.13], [1.66, 2.35, 12.21], [3.75, 2.88, 12.48], [3.73, 0.73, 12.75], [1.63, 0.18, 13.84], [2.68, 2.06, 14.11], [0.59, 2.59, 14.38], [3.69, 0.7, 15.46], [1.61, 1.24, 15.73], [2.66, 3.11, 16.0], [0.56, 2.56, 17.09], [0.54, 0.41, 17.36], [2.62, 0.94, 17.63], [2.82, 7.5, 7.34], [2.79, 5.35, 7.61], [0.71, 5.88, 7.88], [0.71, 8.03, 8.96], [1.72, 4.53, 9.23], [2.77, 6.41, 9.5], [0.67, 5.86, 10.59], [1.72, 7.73, 10.86], [2.74, 4.24, 11.13], [2.74, 6.38, 12.21], [0.65, 6.91, 12.48], [0.63, 4.76, 12.75], [2.7, 4.21, 13.84], [3.75, 6.09, 14.11], [1.66, 6.62, 14.38], [0.59, 4.73, 15.46], [2.68, 5.26, 15.73], [3.73, 7.14, 16.0], [1.63, 6.59, 17.09], [1.61, 4.44, 17.36], [3.69, 4.97, 17.63], [3.89, 11.53, 7.34], [3.87, 9.38, 7.61], [1.78, 9.91, 7.88], [1.78, 12.05, 8.96], [2.79, 8.56, 9.23], [3.84, 10.43, 9.5], [1.74, 9.88, 10.59], [2.79, 11.76, 10.86], [3.81, 8.27, 11.13], [3.81, 10.41, 12.21], [1.72, 10.94, 12.48], [1.7, 8.79, 12.75], [3.77, 8.24, 13.84], [0.65, 10.11, 14.11], [2.74, 10.65, 14.38], [1.66, 8.76, 15.46], [3.75, 9.29, 15.73], [0.63, 11.17, 16.0], [2.7, 10.62, 17.09], [2.68, 8.47, 17.36], [0.59, 9.0, 17.63], [0.79, 15.56, 7.34], [0.77, 13.41, 7.61], [2.85, 13.94, 7.88], [2.85, 16.08, 8.96], [3.87, 12.59, 9.23], [0.75, 14.46, 9.5], [2.82, 13.91, 10.59], [3.87, 15.79, 10.86], [0.71, 12.29, 11.13], [0.71, 14.43, 12.21], [2.79, 14.97, 12.48], [2.77, 12.82, 12.75], [0.67, 12.27, 13.84], [1.72, 14.14, 14.11], [3.81, 14.67, 14.38], [2.74, 12.79, 15.46], [0.65, 13.32, 15.73], [1.7, 15.2, 16.0], [3.77, 14.65, 17.09], [3.75, 12.5, 17.36], [1.66, 13.03, 17.63], [3.83, 9.23, 32.98], [1.74, 7.22, 32.26], [1.76, 9.23, 30.08], [3.82, 7.21, 30.09], [3.84, 9.23, 27.86], [1.74, 7.22, 27.21], [3.84, 9.23, 24.95], [1.75, 7.22, 24.31], [1.51, 9.25, 22.16], [3.79, 7.16, 22.17], [3.48, 9.3, 20.03], [1.47, 7.44, 19.32], [3.81, 5.21, 32.98], [1.71, 3.19, 32.26], [1.74, 5.2, 30.08], [3.79, 3.18, 30.09], [3.81, 5.2, 27.86], [1.72, 3.19, 27.21], [3.81, 5.2, 24.95], [1.72, 3.19, 24.31], [1.62, 5.16, 22.02], [3.95, 3.24, 21.99], [3.65, 5.47, 19.81], [2.43, 3.03, 18.72], [3.78, 1.18, 32.98], [1.8, 15.28, 32.26], [1.71, 1.17, 30.08], [3.88, 15.26, 30.09], [3.79, 1.17, 27.86], [1.8, 15.27, 27.21], [3.79, 1.18, 24.95], [1.8, 15.27, 24.31], [2.11, 1.15, 22.04], [3.89, 15.22, 22.05], [0.15, 1.12, 19.91], [1.79, 15.11, 18.75], [3.86, 13.26, 32.98], [1.77, 11.25, 32.26], [1.79, 13.26, 30.08], [3.85, 11.24, 30.09], [3.87, 13.26, 27.86], [1.77, 11.25, 27.21], [3.87, 13.26, 24.95], [1.78, 11.24, 24.31], [1.7, 13.23, 22.07], [3.86, 11.28, 22.17], [3.78, 13.15, 19.85], [1.43, 11.07, 19.06]], "relaxed_positions_A": [[1.74, 3.48, 7.34], [1.72, 1.32, 7.61], [3.81, 1.86, 7.88], [3.81, 4.0, 8.96], [0.65, 0.5, 9.23], [1.7, 2.38, 9.5], [3.77, 1.83, 10.59], [0.65, 3.71, 10.86], [1.66, 0.21, 11.13], [1.66, 2.35, 12.21], [3.75, 2.88, 12.48], [3.72, 0.72, 12.74], [1.61, 0.21, 13.85], [2.71, 2.1, 14.04], [0.6, 2.59, 14.4], [3.59, 0.72, 15.42], [1.48, 1.2, 15.79], [2.59, 3.06, 16.01], [0.44, 2.58, 17.16], [0.47, 0.5, 17.2], [2.53, 0.91, 17.6], [2.82, 7.5, 7.34], [2.79, 5.35, 7.61], [0.71, 5.88, 7.88], [0.71, 8.03, 8.96], [1.72, 4.53, 9.23], [2.77, 6.41, 9.5], [0.67, 5.86, 10.59], [1.72, 7.73, 10.86], [2.74, 4.24, 11.13], [2.74, 6.38, 12.21], [0.65, 6.91, 12.48], [0.64, 4.75, 12.74], [2.69, 4.24, 13.86], [3.8, 6.13, 14.03], [1.7, 6.62, 14.38], [0.53, 4.75, 15.43], [2.6, 5.24, 15.79], [3.78, 7.1, 16.01], [1.66, 6.62, 17.12], [1.55, 4.52, 17.23], [3.65, 4.93, 17.61], [3.89, 11.53, 7.34], [3.87, 9.38, 7.61], [1.78, 9.91, 7.88], [1.78, 12.05, 8.96], [2.79, 8.56, 9.23], [3.84, 10.43, 9.5], [1.74, 9.88, 10.59], [2.79, 11.76, 10.86], [3.81, 8.27, 11.13], [3.81, 10.41, 12.21], [1.72, 10.94, 12.48], [1.73, 8.78, 12.74], [3.8, 8.26, 13.84], [0.71, 10.14, 14.07], [2.79, 10.65, 14.39], [1.71, 8.76, 15.43], [3.8, 9.28, 15.76], [0.7, 11.15, 15.99], [2.82, 10.64, 17.14], [2.87, 8.54, 17.21], [0.78, 9.03, 17.59], [0.79, 15.56, 7.34], [0.77, 13.41, 7.61], [2.85, 13.94, 7.88], [2.85, 16.08, 8.96], [3.87, 12.59, 9.23], [0.75, 14.46, 9.5], [2.82, 13.91, 10.59], [3.87, 15.79, 10.86], [0.71, 12.29, 11.13], [0.71, 14.43, 12.21], [2.79, 14.97, 12.48], [2.78, 12.81, 12.74], [0.68, 12.29, 13.84], [1.76, 14.18, 14.07], [3.82, 14.68, 14.4], [2.71, 12.81, 15.42], [0.62, 13.32, 15.78], [1.69, 15.16, 16.02], [3.78, 14.7, 17.21], [3.81, 12.59, 17.17], [1.69, 12.95, 17.59], [3.86, 9.18, 32.98], [1.77, 7.17, 32.26], [1.79, 9.18, 30.08], [3.84, 7.16, 30.09], [3.87, 9.18, 27.86], [1.77, 7.17, 27.21], [3.87, 9.18, 24.95], [1.77, 7.17, 24.31], [1.63, 9.2, 22.18], [3.81, 7.05, 22.13], [3.64, 9.22, 20.1], [1.62, 7.39, 19.37], [3.83, 5.15, 32.98], [1.74, 3.14, 32.26], [1.76, 5.15, 30.08], [3.81, 3.13, 30.09], [3.84, 5.15, 27.86], [1.74, 3.14, 27.21], [3.84, 5.15, 24.95], [1.74, 3.14, 24.31], [1.74, 5.12, 22.02], [3.93, 3.2, 22.02], [3.88, 5.25, 19.69], [2.22, 2.98, 18.79], [3.8, 1.13, 32.98], [1.82, 15.22, 32.26], [1.73, 1.12, 30.08], [3.9, 15.21, 30.09], [3.81, 1.12, 27.86], [1.83, 15.22, 27.21], [3.81, 1.12, 24.95], [1.83, 15.22, 24.31], [1.98, 1.14, 22.04], [3.9, 15.17, 22.08], [-0.02, 1.02, 19.88], [1.84, 15.06, 18.88], [3.89, 13.21, 32.98], [1.79, 11.2, 32.26], [1.82, 13.21, 30.08], [3.87, 11.19, 30.09], [3.9, 13.21, 27.86], [1.8, 11.19, 27.21], [3.9, 13.21, 24.95], [1.8, 11.19, 24.31], [1.71, 13.21, 22.08], [3.86, 11.28, 22.17], [3.79, 13.09, 19.85], [1.61, 11.08, 19.19]], "largest_force_eV_per_A": 0.073}, "run_times": ["structure search with the learned potential PET-MAD and D3 (132 atoms): 179 s on 16 vCPUs (AMD EPYC).", "r²SCAN+rVV10 relaxation of a slab in our DFT code, 4 runs (48 to 132 atoms): 406 to 13,908 s each on 16 vCPUs (Intel Xeon).", "r²SCAN+rVV10 single point of a slab in our DFT code (132 atoms): 2,639 s on 60 vCPUs (Intel Xeon).", "r²SCAN+rVV10 relaxation of a slab in our DFT code (84 atoms): 485 s on 16 vCPUs (Intel Xeon).", "r²SCAN+rVV10 single point of a slab in our DFT code (84 atoms): 162 s on 16 vCPUs (AMD EPYC).", "r²SCAN+rVV10 single point of a slab in our DFT code (48 atoms): 408 s on 16 vCPUs (Intel Xeon).", "a step, with no result as it stopped with an error, 2 runs: 8 to 9 s each on 16 vCPUs (Intel Xeon)."]}